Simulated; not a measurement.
{"formula": "MnRuIr2", "space_group": "I4/mmm", "property": "plasma frequency and Fermi velocity", "method": {"name": "r²SCAN", "program": "The DFT code and BoltzTraP2 26.3.1", "known_error": "In our tests on 28 metals, its plasma frequencies missed the measured ones by 13% in the median and were mostly too high, most of all in the magnets Fe and FeSn, at 1.7 and 2.6 times the measured."}, "notes": ["BoltzTraP2 interpolated the bands from 1105 irreducible k-points. The sums over the Fermi surface are at 300 K, without spin–orbit coupling. The plasma frequency is Drude's, unscreened. All electrons are taken to have one mean free path λ, which isn't calculated. Correlations that make electrons heavier are left out.", "These are the figures of the magnetic order that is given, and can change much with that order.", "The remaining notes are on the crystal's structure and ground state.", "r²SCAN can give a metal moments that are too large, or that the real one lacks, and can choose the wrong order."], "values": {"plasma_frequency_eV": 5.12, "rms_fermi_velocity_1e5_m_per_s": 4.34, "resistivity_times_mean_free_path_1e-16_ohm_m2": 8.87, "lowest_plasma_frequency_eV": 2.88, "highest_plasma_frequency_eV": 5.93, "resistivity_times_mean_free_path_along_best_axis_1e-16_ohm_m2": 6.7, "resistivity_times_mean_free_path_along_worst_axis_1e-16_ohm_m2": 25.1}, "structure": {"cell": {"a": 3.804, "c": 7.614}, "sites": [["Mn", "2a", 0, 0, 0], ["Ru", "2b", 0, 0, 0.5], ["Ir", "4d", 0, 0.5, 0.25]], "relaxed_in": "r²SCAN", "starting_structure": "a calculated one from the Alexandria database"}, "ground_state": {"method": "r²SCAN", "program": "dft", "energy_above_hull_meV_per_atom": 58, "magnetic_order": "antiferromagnetic"}, "notes_on_the_results": {"notes": ["The plasma frequency is 5.93 eV in the ab plane and 2.88 along c, with a root mean square of 5.12. On their own k-mesh, these sums have 0.73 states per eV and atom at the Fermi level.", "The resistivity times λ is 6.70 × 10⁻¹⁶ Ω m² in the ab plane and 25.1 along c, with a harmonic mean of 8.87."]}, "run_times": {"this_property": ["r²SCAN single point with band energies, 8 runs (8 atoms, 810 k-points, spin-polarised): from 24 s (bands at 75 k-points) to 41 s (bands at 320 k-points) on 16 vCPUs (Intel Xeon), summing to 3.8 min.", "BoltzTraP2, band interpolation and Boltzmann transport, 4 runs (8 atoms): from 6 s (20 bands, 75 irreducible k-points) to 15 s (22 bands, 1,105 irreducible k-points) on 4 vCPUs (AMD EPYC), summing to 38 s.", "Together these used 63 vCPU-minutes."]}}